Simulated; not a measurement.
{"compound": "V(acac)3", "formula": "C15H21O6V", "g_per_mol": 348.3, "ligands_with_charges_guessed_from_their_bond_lengths": {"acac": "CC(=O)C=C(C)[O-], bound by 2 O"}, "crystal": "The start is a measured structure (at 120 K, Kavitha et al., 2005, doi:10.1107/S1600536805018441; COD 2206240). As it's used here, it's in Pbca and is made of molecules, with 8 C15H21O6V in a primitive cell.", "method": "Plane-wave PAW DFT in VASP 6.6.1, at 520 eV, without spin–orbit coupling. rev-vdW-DF2 relaxed the crystal, with its cell and in its starting symmetry unless a mode at Γ proved clearly unstable, and the free molecule. r²SCAN-D4, r²SCAN+rVV10 and, in all but the dearest crystals, PBE0-D4 are single points on those structures. The compound is taken to stay this crystal and to evaporate whole: melting, other crystal forms, the loss of a ligand and decomposition weren't calculated, so a value doesn't show that it can be sublimed. Each molecule is in a cube that keeps it over 9 Å from its images, with a dipole correction. The crystal's k-mesh is 2×1×1 for its energies, in a primitive cell of 13.3×15.0×16.2 Å, and repeats over at least 10.5 Å for its relaxation. PBE0's exact exchange is cut off at 7 Å in both phases. No larger or smaller molecule was tried in the vapour. Every method shares rev-vdW-DF2's harmonic vibrations. The crystal has no thermal expansion or disorder, which overstates the entropy of sublimation and the pressure. The gas is ideal, with one conformer and any mirror image. Above its melting point the real pressure is the liquid's, which is lower. The vibrations come from finite differences, of 0.007 Å in the gas and 0.015 Å in the crystal, in a cell of 344 atoms at one k-point, with Phonopy and no dipole–dipole correction. Imaginary modes count as real, and none as under 8 cm⁻¹. By our own approximation, each group that can turn has a weak further spring, so that its entropy tends to a free rotor's and doesn't grow without limit.", "known_errors": ["In a check against measurements, rev-vdW-DF2 met our marks for enthalpies and temperatures, but missed our mark for changes between like compounds. They're mostly halides, carbonyls, cyclopentadienyls and β-diketonates, with no amide or alkoxide. Some vibrations, single points and gases' shapes were redone after its first scores.", "On 69 measured crystals the enthalpy's mean error was 13% in rev-vdW-DF2, 13% in r²SCAN-D4, 19% in r²SCAN+rVV10 and 11% in PBE0-D4, with biases of +8%, +3%, +17% and +3%. Part of that is the measurements', as two of one compound differ by 13% on average, in the 39 that have several. In rev-vdW-DF2 the change between 92 like pairs was off by 14 kJ/mol (81% of its mean size), with the right sign in 40 of the 53 changes of 10 kJ/mol or more.", "On 29, the kelvins at which a measured pressure is reached were off by 8%, 12%, 8% and 12%, in that order of methods, and the pressures by a mean 1.0, 1.6, 1.0 and 1.7 powers of ten. For the 16 metal-organics, hypothetical packings included, log10 of the calculated pressure over the measured one averaged +1.2, +1.9, +0.1 and +2.4, and 9 M(acac)3's entropies of sublimation were 12 to 20% too high, which r²SCAN+rVV10's high enthalpies offset.", "Hypothetical packings were off by 24% in 25 enthalpies and 15% in 6 temperatures, in rev-vdW-DF2. The worst temperature, ZrBr4's, was off by -44%.", "A second DFT program, our DFT code, repeated 44 early crystals' static energies on the same structures. It differed by a mean 1.5% in r²SCAN+rVV10, but was always lower in rev-vdW-DF2: by 4 to 7% for compounds with carbon, and by up to 18% for halides.", "In small crystals, 680 eV (six tested) or finer grids (five) moved the static energies by 0.6% at most. Another 3 Å on the least vacuum and the mesh's least repeat (eleven) moved them by up to 0.3%, or 2% in SbI3. A larger cell for the vibrations moved six crystals' entropies by up to 1.6%, and their lowest optical modes by up to 7%, but in 39 whose first cell had forces of over 0.04 eV/Å it moved the entropy by up to 6%, and in 17 of those a low mode by 10 to 58%. ", "For a random 30 early molecules of over 35 atoms, a longer search of the gas's shapes, from another seed, gained at most 0.6 kJ/mol (0.3% of the static energy). "], "spin": {"net_unpaired_electrons": "2", "about": "The lowest that was found in r²SCAN, for the molecule in its starting shape. It's held in both phases, with the crystal's molecules parallel.", "others_in_kJ_per_mol_above_it": {"0": 106}}, "sublimation": [{"change": "V(acac)3, crystal → V(acac)3, gas", "static_energy_kJ_per_mol": {"rev-vdW-DF2": 139.7, "r²SCAN-D4": 130.8, "r²SCAN+rVV10": 147.5, "PBE0-D4": 127.3, "range": "20.2 kJ/mol, 15% of their mean size"}, "enthalpy_at_298_K_kJ_per_mol": {"rev-vdW-DF2": 134.7, "r²SCAN-D4": 125.8, "r²SCAN+rVV10": 142.5, "PBE0-D4": 122.3, "range": "20.2 kJ/mol, 15% of their mean size"}, "entropy_at_298_K_and_1_bar_J_per_mol_K": 270, "zero_point_change_kJ_per_mol": -5.8}], "vapour_pressure_over_the_crystal": {"°C": [25, 100, 150, 200], "log10_Pa": {"r²SCAN-D4": [-2.9, 1.5, 3.5, 5.1], "r²SCAN+rVV10": [-5.9, -0.9, 1.5, 3.3], "PBE0-D4": [-2.3, 2.0, 4.0, 5.5]}, "K_at_which_it_is_133_Pa_(1_Torr)": {"rev-vdW-DF2": 415, "r²SCAN-D4": 388, "r²SCAN+rVV10": 440, "PBE0-D4": 377, "range": "63 K, 16% of their mean size"}}, "parts_of_the_first_static_energy_kJ_per_mol": {"parting_the_rigid_molecules_in_rev-vdW-DF2": 149.0, "their_relaxing_in_the_gas_in_rev-vdW-DF2": -9.3, "the_D4_term_of_r²SCAN-D4": 78.6, "the_D4_term_of_PBE0-D4": 133.2}, "in_rev-vdW-DF2": {"mean_bonds_Å": {"measured": {"V–O": 1.984}, "relaxed_crystal": {"V–O": 1.975}, "gas": {"V–O": 1.969}}, "crystal": {"stability": "In its first symmetry it had an imaginary mode at Γ, so it was pushed along that and relaxed again. That lowered it by 0.2 kJ/mol, and every value is of this lower form, of which the measured one may be an average.", "density_g_per_cm3": 1.424, "short_contacts_between_molecules_Å": {"O···H": 2.32, "C···C": 3.24, "C···H": 2.75, "V···C": 4.14}, "lowest_optical_modes_at_Γ_cm-1": "11i 9 10 15 18 19 22 24 28 29 31 32", "space_group": "P2_1/c", "hall_symbol": "-P 2ybc", "cell_Å_and_degrees": [15.031, 13.332, 16.216, 90.0, 90.1, 90.0], "fractional_sites": "V 0.3605 0.7248 0.2565; V 0.8586 0.7758 0.7443; O 0.2929 0.8142 0.3306; O 0.4075 0.6574 0.3548; O 0.3001 0.7957 0.1630; O 0.2624 0.6234 0.2521; O 0.4567 0.8226 0.2520; O 0.4274 0.6420 0.1780; O 0.7918 0.6864 0.6670; O 0.9045 0.8429 0.6434; O 0.7998 0.7011 0.8324; O 0.7587 0.8737 0.7471; O 0.9590 0.6809 0.7426; O 0.9269 0.8620 0.8172; C 0.3615 0.7741 0.4583; C 0.1692 0.6968 0.1498; C 0.5616 0.7360 0.1686; C 0.3047 0.8317 0.4081; C 0.4058 0.6879 0.4310; C 0.2222 0.7801 0.1320; C 0.1924 0.6208 0.2063; C 0.5342 0.8178 0.2169; C 0.5079 0.6527 0.1510; C 0.2492 0.9142 0.4450; C 0.4512 0.6206 0.4922; C 0.1894 0.8580 0.0723; C 0.1340 0.5302 0.2138; C 0.5932 0.9074 0.2277; C 0.5406 0.5706 0.0953; C 0.8626 0.7242 0.5403; C 0.6724 0.8035 0.8553; C 0.0582 0.7636 0.8344; C 0.8047 0.6677 0.5902; C 0.9053 0.8115 0.5679; C 0.7242 0.7187 0.8689; C 0.6924 0.8789 0.7968; C 0.0332 0.6830 0.7826; C 0.0056 0.8478 0.8491; C 0.7494 0.5848 0.5535; C 0.9520 0.8784 0.5073; C 0.6942 0.6393 0.9282; C 0.6341 0.9698 0.7915; C 0.0929 0.5937 0.7737; C 0.0365 0.9296 0.9060; H 0.3646 0.7917 0.5241; H 0.1048 0.6907 0.1191; H 0.6288 0.7380 0.1431; H 0.2476 0.9797 0.4035; H 0.2734 0.9355 0.5064; H 0.1799 0.8878 0.4515; H 0.4146 0.5489 0.4951; H 0.4535 0.6535 0.5542; H 0.5191 0.6027 0.4713; H 0.1906 0.9324 0.1022; H 0.1213 0.8420 0.0514; H 0.2341 0.8611 0.0185; H 0.1558 0.4721 0.1696; H 0.0640 0.5483 0.2006; H 0.1404 0.4959 0.2751; H 0.5768 0.9652 0.1811; H 0.6638 0.8882 0.2203; H 0.5819 0.9427 0.2880; H 0.5254 0.4966 0.1222; H 0.6124 0.5762 0.0843; H 0.5053 0.5756 0.0356; H 0.8671 0.7055 0.4749; H 0.6101 0.8102 0.8892; H 0.1242 0.7608 0.8626; H 0.7492 0.5191 0.5949; H 0.7727 0.5640 0.4917; H 0.6798 0.6106 0.5482; H 0.9132 0.9483 0.5004; H 0.9590 0.8433 0.4464; H 0.0178 0.9000 0.5315; H 0.6923 0.5660 0.8967; H 0.6279 0.6559 0.9531; H 0.7420 0.6335 0.9797; H 0.5640 0.9506 0.8032; H 0.6410 0.0068 0.7314; H 0.6548 0.0258 0.8380; H 0.0780 0.5380 0.8224; H 0.1635 0.6141 0.7800; H 0.0811 0.5556 0.7147; H 0.0238 0.0037 0.8783; H 0.1075 0.9227 0.9209; H 0.9980 0.9254 0.9638"}, "gas": {"V(acac)3": {"search": "The learned potential OrbMol-v2 relaxed 16 shaken starts, with any groups turned, and no other isomer tried. DFT relaxed the shape that it has in the crystal's start, and the potential's lowest. They ended within 0.3 kJ/mol.", "ligand_atoms_at_bonding_distance": "V has 6 O", "dipole_D_in_r²SCAN": 0.75, "symmetry_within_0.3_Å": {"symmetry_number": 2, "is_chiral": true}, "lowest_modes_cm-1": "21 25 35 39 45 45 68 68 86 97 100 101", "structure_Å": "V 0.019 -0.099 -0.029; O -1.515 1.109 -0.158; O 1.045 1.306 0.868; O -1.045 -1.556 -0.853; O -0.582 -0.768 1.718; O 0.634 0.501 -1.796; O 1.600 -1.297 0.015; C -0.591 3.037 0.893; C -2.314 -2.246 1.030; C 2.831 -0.411 -1.811; C -1.616 2.334 0.240; C 0.675 2.503 1.182; C -1.994 -2.250 -0.344; C -1.586 -1.538 1.990; C 1.809 0.391 -2.327; C 2.673 -1.243 -0.683; C -2.939 2.993 -0.042; C 1.710 3.326 1.899; C -2.756 -3.126 -1.303; C -1.923 -1.652 3.451; C 2.014 1.183 -3.589; C 3.784 -2.163 -0.251; H -0.791 4.065 1.195; H -3.127 -2.887 1.370; H 3.776 -0.450 -2.351; H -2.978 4.026 0.327; H -3.747 2.409 0.425; H -3.125 2.987 -1.128; H 2.619 3.395 1.281; H 1.996 2.818 2.834; H 1.351 4.337 2.132; H -2.056 -3.807 -1.810; H -3.214 -2.497 -2.082; H -3.537 -3.712 -0.803; H -2.782 -2.311 3.631; H -2.139 -0.650 3.854; H -1.048 -2.035 3.999; H 1.274 0.868 -4.342; H 3.025 1.061 -3.998; H 1.828 2.249 -3.384; H 4.074 -1.922 0.783; H 4.665 -2.088 -0.902; H 3.419 -3.201 -0.250"}}}, "doubts": ["Some of these results are doubtful; see the notes after them."], "notes_on_the_results": {"doubts": ["One k-point may be too few for the crystal's vibrations (its gap is 0.2 eV, and their cell has forces of up to 0.00 eV/Å), so the entropy and its lowest modes are less sure."]}, "run_times": ["r²SCAN single point on a molecule, to choose its spin, in VASP, 2 runs (43 atoms): 115 to 3,544 s each on 16 vCPUs (AMD EPYC, Intel Xeon).", "rev-vdW-DF2 relaxation of a crystal and its cell in VASP, 4 runs (344 atoms): 7,330 to 15,174 s each on 32 vCPUs (AMD EPYC, Intel Xeon).", "rev-vdW-DF2 force constants of a crystal by finite differences in VASP, 98 runs (344 atoms): 3,995 to 17,190 s each on 32 vCPUs (AMD EPYC, Intel Xeon).", "phonons and free energies from the force constants, in Phonopy, 2 runs (344 atoms): 20 to 24 s each on 4 vCPUs (AMD EPYC, Intel Xeon).", "single points on a crystal, up to r²SCAN+rVV10, in VASP (344 atoms): 4,771 s on 32 vCPUs (AMD EPYC).", "single points on a crystal, up to PBE0, in VASP (344 atoms): 43,891 s on 32 vCPUs (Intel Xeon).", "rev-vdW-DF2 single point on a molecule in its crystal's shape, in VASP, 2 runs (43 atoms): 1,430 to 3,362 s each on 16 vCPUs (AMD EPYC, Intel Xeon).", "a search of a molecule's shapes, with the learned potential OrbMol-v2 (43 atoms): 52 s on 8 vCPUs (AMD EPYC).", "rev-vdW-DF2 relaxation of a molecule in VASP, 2 runs (43 atoms): 1,679 to 2,048 s each on 16 vCPUs (AMD EPYC).", "rev-vdW-DF2 force constants of a molecule by finite differences in VASP, 4 runs (43 atoms): 6,727 to 7,686 s each on 16 vCPUs (AMD EPYC, Intel Xeon).", "single points on a molecule, up to r²SCAN+rVV10, in VASP (43 atoms): 2,342 s on 16 vCPUs (AMD EPYC).", "single points on a molecule, up to PBE0, in VASP (43 atoms): 3,250 s on 16 vCPUs (Intel Xeon)."]}